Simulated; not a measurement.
{"formula": "NaCu4O(PO4)2Cl", "space_group": "P2_1/c", "property": "orbital make-up of the electronic states", "method": {"name": "r²SCAN+U (U = 3 eV on Cu), with Löwdin's projections of the states", "program": "our DFT code", "known_error": "In our tests on eleven compounds of Cr to Ni, VASP's U, which acts on other orbitals than our DFT code's, gave the d states 1 to 9 points more of the valence edge, in one made the lowest empty state another band's, and moved the d states' centre up by up to 0.4 eV and the anion's p down by up to 0.6 in the five where those were compared, while another choice of orbitals often changes a share by 10 to 60% of itself."}, "notes": ["Our DFT code projects the states on free atoms' orbitals, made orthogonal by Löwdin's method, and our own script averages over energy, so counts and shares are approximate.", "A shell's centre is the mean energy of the middle 80% of its filled states, over all its element's atoms, and its marks are the means around their 10% and 90% points. Its count includes its share of the bonds, so a formally empty shell has one too.", "What a shell has below the lowest energy that is counted, as in the 2s bands of N, O and F, is left out, so its count can be short.", "Energies are from the valence-band top, and states are counted down to −12 eV. A shell may have gaps between its marks, so its centre is a mean and needn't be a level. Weight in a distant band can pull a mark far out, and the centre too.", "The U lowers the filled states of the shell that it acts on and raises the empty ones, so these figures depend on its size.", "The shares of the highest filled and the lowest empty state are means over any states that are degenerate with them. Those within 0.3 eV can differ, since a flatter band nearby can outweigh that state.", "The rest of the states lies in shells that aren't named, such as most elements' outer s, or in no orbital, as between the atoms. Most metals' empty p shells aren't projected on, so their neighbours' counts and shares take in part of that weight.", "The remaining notes are on the crystal's structure and ground state.", "In our tests on ten oxides and oxychlorides of divalent Cu, the gap in r²SCAN with a U missed measured ones by 0.4 eV on average, and was from 1.0 too narrow to 0.4 too wide.", "r²SCAN+U can choose the wrong magnetic order, or give one to a crystal that really has none."], "caution": "The crystal's structure or ground state is in some doubt; see the notes after the results.", "structure": {"cell": {"a": 8.434, "b": 6.403, "c": 16.52, "beta": 109.58}, "sites": [["Na", "4e", 0.3443, -0.0008, 0.3267], ["Cu", "2a", 0, 0, 0], ["Cu", "2c", 0, 0, 0.5], ["Cu", "4e", 0.1048, 0.2423, 0.664], ["Cu", "4e", 0.3036, 0.0038, 0.8473], ["Cu", "4e", 0.3275, 0.2464, 0.0534], ["P", "4e", 0.0356, 0.7451, 0.1901], ["P", "4e", 0.3835, 0.7361, 0.5159], ["O", "4e", 0.0168, 0.5539, 0.1315], ["O", "4e", 0.0599, 0.557, 0.6443], ["O", "4e", 0.0968, 0.2483, 0.5471], ["O", "4e", 0.1314, 0.2285, 0.7871], ["O", "4e", 0.1767, 0.7163, 0.2766], ["O", "4e", 0.2643, 0.5518, 0.512], ["O", "4e", 0.2972, 0.5566, 0.0174], ["O", "4e", 0.4319, 0.7194, 0.431], ["O", "4e", 0.4495, 0.2205, 0.9093], ["Cl", "4e", 0.4126, 0.2205, 0.7111]], "relaxed_in": "r²SCAN+U (U = 3 eV on Cu)", "starting_structure": "a calculated one from the Materials Project"}, "values": {"filled_shells": {"Cu 3d": {"electrons_per_atom": 9.2, "centre_eV": -3.24, "lower_mark_eV": -5.5, "upper_mark_eV": -1.3}, "P 3p": {"electrons_per_atom": 1.1, "centre_eV": -5.37, "lower_mark_eV": -6.8, "upper_mark_eV": -2.4}, "O 2p": {"electrons_per_atom": 5.1, "centre_eV": -3.23, "lower_mark_eV": -6.8, "upper_mark_eV": -0.7}, "Cl 3p": {"electrons_per_atom": 5.7, "centre_eV": -1.35, "lower_mark_eV": -3.5, "upper_mark_eV": -0.2}}, "shares_within_0.3_eV_of_the_valence_band_top_percent": {"O 2p": 48, "Cl 3p": 26, "Cu 3d": 23, "the rest": 3}, "shares_within_0.3_eV_of_the_conduction_band_bottom_percent": {"Cu 3d": 70, "O 2p": 21, "Cl 3p": 1, "P 3p": 1, "the rest": 7}, "shares_of_the_highest_filled_state_percent": {"O 2p": 36, "Cl 3p": 36, "Cu 3d": 26, "the rest": 2}, "shares_of_the_lowest_empty_state_percent": {"Cu 3d": 71, "O 2p": 20, "P 3p": 1, "Cl 3p": 1, "the rest": 7}}, "ground_state": {"method": "r²SCAN+U", "program": "our DFT code", "energy_above_hull_meV_per_atom": 0, "magnetic_order": "antiferromagnetic"}, "notes_on_the_results": {"notes": ["The remaining notes are on the crystal's structure and ground state.", "In its magnetic order, a distortion shifts atoms by up to 0.02 Å, which is averaged out in the structure that is given.", "The electrons with a U may settle in several states, and this is the lowest that a search found in this cell."]}, "run_times": {"this_property": ["Our DFT code, r²SCAN+U single point with density of states (68 atoms, 36 k-points, 252-point k-mesh for the density of states, spin-polarised): 65 min on 16 vCPUs (Intel Xeon)."]}}